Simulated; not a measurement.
{"material": "amorphous SiO₂/largely crystalline HfO₂ with an oxide layer of 50% Sm and 50% Sr", "family": "dipole layers between amorphous silica and largely crystalline hafnia", "design": {"dopant": "Sm", "codopant": "Sr", "share": 50}, "added_cations_1e14_per_cm2": {"Sm": 3.63, "Sr": 3.63}, "method": "Learned potentials made this structure. NEP89 quenched the two films, and PET-MAD relaxed them, and then, with every mass set to 25 u, melted the middle of the stack at 5000 K, held it at 3200 K for 4.5 ps, cooled it to 1400 K in 9 ps and then to 100 K, and relaxed it. r²SCAN in our DFT code at 500 eV (PAW, Γ point, dipole correction) then relaxed it for up to 12 steps, towards 0.12 eV/Å. Atoms tagged 0 stayed where the potentials put them, and those tagged 2 moved as one body. The undoped stacks' and crystalline oxides' values were calculated beforehand in our DFT code, with the same PAW files. A threshold shift is the vacuum step of a blank, which is the same stack with a layer of HfO₂, less this stack's. The learned potential is poor for open 4f shells, so it melted Y in place of Sm, and only the DFT relaxation tells the two apart. There Sm is trivalent, with its 4f electrons held in the core, so their levels are left out of the gap.", "check_against_measurements": "This method missed its check: for six elements, differences between mean shifts were 0.32 V off, where 0.25 was allowed and predicting no change gives 0.44. That supports a large change's direction, and not its size. The other quantities are unchecked. No measured shift was compared for Sm. Measured with Sr alone, in other stacks: the most negative of five caps of unknown dose (Kirsch et al., Applied Physics Letters, 2008), whose shifts were 0.25 to 0.6 V in size (Sivasubramani et al., VLSI Symposium 2007).", "limits": "There is no silicon channel, gate metal or fixed charge, and the layer was put at the interface by hand. The potentials have no explicit long-range electrostatics. PET-MAD's energies favour large dipoles more than r²SCAN's do, so it probably exaggerates differences between layers. The slab's free faces can set its gap. The melt's height is fixed by an assumed volume for each oxide, which the added thickness mostly repeats.", "note": "This is one small glass. Its step scatters from glass to glass by 0.6 to 1.2 V, depending on the layer, so only the mean of many is a prediction. A state's shares are as our DFT code divides it among the atoms, and another division would give other shares.", "caution": "Some of these results are doubtful; see the notes after them.", "zero_of_the_shifts": "The blank only adds HfO₂ to HfO₂, which should shift nothing, yet its vacuum step lies 0.26 ± 0.05 V from that of the stack with no layer, for an unknown cause. So the zero of these shifts is unsure by about that much, and those from the blank were mostly more negative than the measured ones.", "threshold_shift_of_all_cells_V": {"mean": -0.923, "standard_error": 0.067, "cells": 128, "mean_from_the_stack_with_no_layer": -0.659}, "r2SCAN": {"vacuum_step_hafnia_less_silica_eV": 0.134, "slab_gap_eV": 3.803, "highest_filled_state_shares": {"Si": 0.02, "O": 0.95, "Hf": 0.01, "Sr": 0.02, "Sm": 0.0}, "lowest_empty_state_shares": {"Si": 0.3, "O": 0.68, "Hf": 0.0, "Sr": 0.02, "Sm": 0.0}, "threshold_shift_V": -1.761, "largest_force_left_eV_per_angstrom": 0.266, "dopants": {"Sm": {"effective_coordination_number": 6.16, "oxygen_bond_angstrom": 2.359, "share_of_its_oxygens_on_Si": 0.52, "share_of_its_oxygens_on_Hf": 0.57}, "Sr": {"effective_coordination_number": 5.03, "oxygen_bond_angstrom": 2.485, "share_of_its_oxygens_on_Si": 0.7, "share_of_its_oxygens_on_Hf": 0.35}}, "Si_O_Si_bridges": 41, "oxygens_on_one_Si": 14, "O_O_bonds": 0}, "structure_from_the_learned_potentials": {"cell_angstrom": [10.5, 10.5, 29.0], "elements": "Si Si O O Si O O Si O Si Si Si O O O O Si Si O O O O Si O O O O O Si O Si O O O O O Si O Si O Si O O O O O O O O O Si O Si Si Si Si O Si O O O O O Si Si O O O O O O Si O O O O O O Hf O O O O O Hf O O Hf O Hf O O Hf O O O Hf Hf O Hf Hf O O Hf O O O O Hf Hf O Hf Hf Hf O O O O Hf O O O O O O O Hf O Hf Hf O O Hf O O O O Hf Hf Hf O Hf O O O Sr O O O Sm Sm Sr O O Sr Sm O Sr Sm O O O", "tags": "100111101110010111010010101001011010100111000111111010001110000100111010112212212112222221111121121222211212222121211112221111112122212121211122111111111111111111", "positions_angstrom": [[8.314, 2.3, 14.407], [10.06, 7.42, 6.29], [2.42, 7.739, 7.429], [3.857, 8.126, 9.787], [0.546, 3.472, 11.042], [0.602, 3.475, 9.425], [6.513, 5.248, 10.442], [6.4, 3.985, 6.837], [5.5, 10.098, 10.479], [2.889, 8.951, 13.105], [8.389, 2.254, 11.431], [7.18, 6.887, 5.984], [9.618, 8.591, 7.342], [6.017, 5.905, 13.079], [2.889, 2.609, 8.353], [0.645, 9.128, 9.467], [3.557, 3.938, 11.72], [7.735, 4.7, 9.547], [6.654, 5.325, 5.894], [6.167, 9.984, 17.636], [2.307, 5.9, 5.633], [6.117, 7.909, 5.253], [6.709, 6.255, 11.729], [0.992, 3.598, 6.827], [3.855, 4.32, 10.065], [8.722, 7.001, 5.424], [10.122, 9.79, 12.262], [6.251, 1.048, 8.401], [8.091, 9.01, 7.707], [8.323, 6.379, 12.088], [3.432, 8.661, 8.279], [1.518, 0.39, 10.787], [2.869, 0.007, 13.418], [0.709, 1.144, 8.274], [9.17, 1.829, 17.447], [4.889, 4.062, 7.406], [9.53, 6.199, 11.039], [2.571, 5.163, 8.107], [4.986, 8.916, 5.878], [10.42, 7.497, 11.046], [1.46, 0.03, 9.212], [1.921, 8.517, 11.861], [0.806, 8.001, 5.386], [0.138, 6.085, 7.051], [6.625, 2.439, 6.256], [2.692, 7.905, 14.32], [7.744, 0.983, 10.702], [8.282, 3.434, 10.363], [1.99, 3.212, 11.7], [8.916, 5.822, 9.582], [5.003, 8.625, 10.926], [2.778, 10.134, 8.272], [0.544, 9.105, 11.139], [1.266, 2.675, 8.162], [3.678, 4.028, 8.473], [6.469, 0.862, 6.776], [6.281, 7.678, 11.03], [2.296, 2.417, 16.364], [0.081, 4.991, 11.437], [7.447, 4.266, 8.036], [7.717, 10.283, 6.72], [4.834, 8.659, 7.485], [3.55, 8.438, 5.192], [6.796, 0.185, 9.688], [1.484, 5.181, 6.881], [7.299, 7.582, 7.47], [4.562, 2.918, 12.313], [7.761, 9.475, 9.2], [10.051, 2.318, 11.685], [5.354, 0.035, 5.851], [4.352, 8.559, 12.406], [2.321, 7.546, 5.814], [0.75, 9.715, 15.098], [7.002, 1.645, 15.211], [3.702, 4.362, 23.757], [6.147, 7.856, 23.805], [6.778, 2.333, 18.286], [6.467, 6.104, 21.993], [7.584, 0.856, 22.273], [3.624, 2.812, 18.954], [3.746, 6.101, 21.796], [8.695, 9.816, 16.376], [7.486, 1.004, 20.275], [9.0, 9.604, 21.796], [7.584, 4.355, 22.279], [8.954, 7.856, 23.753], [3.701, 0.857, 23.748], [2.335, 7.853, 22.274], [6.142, 0.852, 23.798], [0.036, 0.495, 16.412], [5.042, 8.339, 19.341], [3.949, 6.518, 16.613], [0.172, 9.665, 19.901], [10.02, 7.29, 16.21], [8.948, 0.858, 23.749], [8.946, 5.893, 18.539], [9.024, 7.975, 17.828], [10.248, 6.104, 23.382], [7.005, 7.257, 17.664], [2.335, 4.355, 22.279], [5.0, 9.602, 23.376], [6.466, 2.606, 21.99], [1.22, 9.605, 21.995], [7.438, 0.846, 16.964], [5.007, 0.557, 19.84], [6.146, 4.351, 23.808], [10.329, 1.22, 19.811], [8.994, 2.609, 21.796], [4.998, 6.103, 23.384], [2.332, 0.856, 22.277], [3.745, 2.612, 21.798], [7.026, 5.978, 19.37], [7.587, 7.854, 22.278], [5.392, 2.548, 19.726], [1.216, 6.104, 21.987], [10.078, 7.749, 19.698], [1.351, 6.273, 18.152], [1.895, 3.806, 17.148], [8.733, 2.462, 19.456], [8.952, 4.362, 23.754], [3.748, 9.602, 21.792], [1.215, 2.605, 21.987], [2.193, 0.648, 20.155], [2.085, 8.335, 20.137], [1.99, 4.467, 20.14], [0.467, 9.459, 17.869], [6.662, 9.639, 19.649], [7.369, 7.77, 20.256], [10.247, 9.603, 23.383], [5.188, 8.16, 17.063], [0.897, 7.852, 23.804], [0.891, 0.856, 23.806], [4.997, 2.604, 23.383], [5.372, 4.886, 19.134], [0.895, 4.352, 23.804], [7.633, 4.141, 20.177], [3.704, 7.855, 23.747], [0.281, 5.812, 19.702], [10.246, 2.605, 23.381], [1.546, 2.482, 19.324], [3.368, 9.156, 17.476], [3.485, 9.602, 19.464], [6.471, 9.603, 21.985], [8.994, 6.106, 21.796], [8.817, 3.689, 14.917], [2.187, 6.406, 10.546], [3.311, 5.392, 12.392], [1.152, 2.035, 15.238], [7.704, 2.377, 12.859], [1.698, 8.05, 16.474], [0.864, 0.925, 13.248], [9.092, 8.694, 14.278], [9.41, 1.074, 14.45], [1.663, 1.373, 17.54], [4.848, 1.407, 13.999], [4.44, 6.548, 14.327], [10.313, 3.771, 19.179], [10.07, 4.662, 16.593], [3.33, 5.071, 18.312], [5.574, 8.21, 15.168], [8.582, 9.692, 18.935], [3.774, 2.348, 15.842]]}, "structure_after_r2SCAN": {"cell_angstrom": [10.5, 10.5, 29.0], "elements": "Si Si O O Si O O Si O Si Si Si O O O O Si Si O O O O Si O O O O O Si O Si O O O O O Si O Si O Si O O O O O O O O O Si O Si Si Si Si O Si O O O O O Si Si O O O O O O Si O O O O O O Hf O O O O O Hf O O Hf O Hf O O Hf O O O Hf Hf O Hf Hf O O Hf O O O O Hf Hf O Hf Hf Hf O O O O Hf O O O O O O O Hf O Hf Hf O O Hf O O O O Hf Hf Hf O Hf O O O Sr O O O Sm Sm Sr O O Sr Sm O Sr Sm O O O", "tags": "100111101110010111010010101001011010100111000111111010001110000100111010112212212112222221111121121222211212222121211112221111112122212121211122111111111111111111", "positions_angstrom": [[8.415, 2.536, 14.272], [10.06, 7.42, 6.29], [2.42, 7.739, 7.429], [3.849, 8.041, 9.74], [0.583, 3.418, 11.011], [0.651, 3.534, 9.405], [6.633, 5.054, 10.557], [6.4, 3.985, 6.837], [5.486, 9.983, 10.431], [2.936, 8.881, 13.025], [8.432, 2.201, 11.346], [7.18, 6.887, 5.984], [9.618, 8.591, 7.342], [6.175, 5.896, 13.124], [2.889, 2.609, 8.353], [0.639, 9.325, 9.554], [3.632, 3.822, 11.701], [7.786, 4.578, 9.546], [6.654, 5.325, 5.894], [6.232, 10.23, 17.469], [2.307, 5.9, 5.633], [6.117, 7.909, 5.253], [6.79, 6.189, 11.733], [0.992, 3.598, 6.827], [3.899, 4.306, 10.054], [8.722, 7.001, 5.424], [10.065, 9.736, 12.121], [6.251, 1.048, 8.401], [8.091, 9.01, 7.707], [8.397, 6.46, 12.022], [3.432, 8.661, 8.279], [1.86, 0.758, 10.702], [3.071, -0.088, 13.358], [0.709, 1.144, 8.274], [9.247, 2.049, 17.288], [4.889, 4.062, 7.406], [9.562, 6.093, 10.997], [2.571, 5.163, 8.107], [4.986, 8.916, 5.878], [10.521, 7.343, 10.849], [1.557, 0.155, 9.282], [1.893, 8.57, 11.792], [0.806, 8.001, 5.386], [0.138, 6.085, 7.051], [6.625, 2.439, 6.256], [2.634, 7.825, 14.192], [7.654, 0.896, 10.814], [8.368, 3.208, 10.11], [2.014, 3.259, 11.709], [8.952, 5.705, 9.557], [5.02, 8.497, 10.851], [2.778, 10.134, 8.272], [0.44, 8.909, 11.106], [1.266, 2.675, 8.162], [3.678, 4.028, 8.473], [6.469, 0.862, 6.776], [6.273, 7.516, 10.905], [2.416, 2.717, 16.106], [0.05, 4.896, 11.486], [7.447, 4.266, 8.036], [7.717, 10.283, 6.72], [4.834, 8.659, 7.485], [3.55, 8.438, 5.192], [6.77, 0.159, 9.696], [1.484, 5.181, 6.881], [7.299, 7.582, 7.47], [4.59, 2.707, 12.182], [7.771, 9.481, 9.195], [10.092, 2.223, 11.545], [5.354, 0.035, 5.851], [4.328, 8.334, 12.295], [2.321, 7.546, 5.814], [0.783, 9.899, 14.93], [7.109, 1.886, 15.08], [3.787, 4.599, 23.574], [6.232, 8.094, 23.621], [6.835, 2.583, 18.142], [6.552, 6.342, 21.809], [7.669, 1.094, 22.089], [3.614, 3.04, 18.78], [3.831, 6.338, 21.613], [8.764, 10.068, 16.226], [7.548, 1.244, 20.102], [9.086, 9.841, 21.612], [7.669, 4.593, 22.095], [9.04, 8.094, 23.57], [3.786, 1.094, 23.564], [2.42, 8.091, 22.091], [6.227, 1.089, 23.614], [0.116, 0.772, 16.23], [5.109, 8.566, 19.18], [4.038, 6.826, 16.592], [0.253, 9.923, 19.736], [9.991, 7.514, 16.091], [9.033, 1.096, 23.566], [8.969, 6.136, 18.403], [9.015, 8.203, 17.704], [10.334, 6.341, 23.198], [7.028, 7.476, 17.499], [2.42, 4.593, 22.095], [5.085, 9.839, 23.193], [6.551, 2.844, 21.807], [1.306, 9.842, 21.811], [7.519, 1.092, 16.835], [5.055, 0.795, 19.658], [6.231, 4.589, 23.625], [10.361, 1.461, 19.688], [9.079, 2.847, 21.613], [5.083, 6.34, 23.201], [2.417, 1.094, 22.093], [3.83, 2.85, 21.614], [7.059, 6.211, 19.224], [7.672, 8.091, 22.094], [5.399, 2.8, 19.551], [1.301, 6.341, 21.804], [10.15, 8.013, 19.498], [1.328, 6.469, 18.006], [2.177, 4.291, 16.464], [8.775, 2.716, 19.279], [9.038, 4.599, 23.571], [3.833, 9.839, 21.608], [1.3, 2.842, 21.804], [2.227, 0.844, 19.976], [2.168, 8.559, 19.948], [1.985, 4.686, 20.002], [0.572, 9.822, 17.718], [6.726, 9.892, 19.494], [7.463, 8.013, 20.062], [10.332, 9.841, 23.2], [5.258, 8.461, 16.889], [0.982, 8.089, 23.621], [0.976, 1.094, 23.622], [5.082, 2.842, 23.2], [5.455, 5.018, 19.047], [0.98, 4.59, 23.621], [7.76, 4.41, 20.014], [3.789, 8.092, 23.563], [0.272, 6.043, 19.567], [10.331, 2.842, 23.198], [1.56, 2.69, 19.286], [3.466, 9.48, 17.299], [3.568, 9.836, 19.288], [6.556, 9.84, 21.801], [9.079, 6.344, 21.612], [8.906, 3.935, 14.767], [2.321, 6.306, 10.659], [3.481, 5.265, 12.419], [1.316, 2.167, 15.001], [7.793, 2.618, 12.728], [1.749, 8.24, 16.376], [1.053, 0.944, 13.068], [9.074, 8.864, 14.234], [9.502, 1.307, 14.289], [1.61, 1.912, 17.382], [4.977, 1.301, 13.981], [4.479, 6.484, 14.341], [10.378, 3.994, 18.937], [10.198, 4.915, 16.422], [3.367, 5.31, 18.172], [5.566, 8.428, 14.97], [8.613, 9.957, 18.747], [3.906, 2.341, 15.74]]}, "notes_on_the_results": {"known_limit": "Where our DFT code holds a lanthanide's 4f shell in the core, it uses pslibrary's PAW files with an added f projector. That projector was set by agreement with VASP, so a repeat in VASP isn't wholly independent. "}, "run_times": ["melt and quench of 2 cells with the learned potential PET-MAD, 64 runs (162 atoms): 2,085 to 5,682 s each on 4 vCPUs (AMD EPYC, Intel Xeon).", "r²SCAN relaxation in our DFT code, 128 runs (162 atoms): 158 to 825 s each on 16 vCPUs (AMD EPYC, Intel Xeon).", "HSE06 single point in our DFT code, 4 runs (162 atoms): 717 to 1,024 s each on 16 vCPUs (Intel Xeon)."]}